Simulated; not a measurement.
{"formula": "MnIn2SnO6", "space_group": "R3", "property": "surface energy and band edges", "of": {"face": "(1 0 -1 4)", "terminations": ["O, with 2 O at 0.77 Å beneath it as cut", "O, with 2 O at 0.85 Å beneath it as cut"]}, "method": {"name": "r²SCAN+U (U = 1.7 eV on Mn) on a slab", "program": "dft"}, "notes": ["The cut parts a slightly buckled plane of atoms, and a face that ends in the whole plane can have very different values.", "The cut breaks 9.3 In–O (2.13 to 2.27 Å), 6.9 Mn–O (2.12 to 2.34 Å) and 2.3 Sn–O (2.12 Å) bonds per nm², for the two new faces together.", "The slab's two sides differ, so its energy and stress are their means, and any pair of numbers is in the order of the terminations.", "With a U, the d or f electrons at a face may have several states, and no other was sought.", "The slab is bare and stoichiometric. A learned potential (PET-OMat) chose its cut.", "The values leave out spin–orbit coupling.", "The remaining notes are on the crystal's structure and ground state.", "In our tests on oxides of divalent Mn or Ni, the gap in r²SCAN with a U was mostly too narrow, by up to 1.8 eV.", "r²SCAN+U can choose the wrong magnetic order, or give one to a crystal that really has none."], "caution": "Some of these results are doubtful; see the notes after them.", "structure": {"cell": {"a": 5.446, "c": 14.479}, "sites": [["Mn", "3a", 0, 0, 0], ["In", "3a", 0, 0, 0.2171], ["In", "3a", 0, 0, 0.7208], ["Sn", "3a", 0, 0, 0.5107], ["O", "9b", 0.0007, 0.7104, 0.6086], ["O", "9b", 0.0175, 0.3163, 0.1126]], "relaxed_in": "r²SCAN+U (U = 1.7 eV on Mn)", "starting_structure": "a calculated one from the Alexandria database", "slab": {"atoms": 60, "thickness_A": 17.2, "surface_cell": {"a": 5.45, "b": 7.93, "gamma": 90.0}}}, "values": {"mean_surface_energy_J_per_m2": null, "ionisation_energy_eV": null, "electron_affinity_eV": null}, "ground_state": {"method": "r²SCAN+U", "program": "dft", "energy_above_hull_meV_per_atom": 17, "magnetic_order": "antiferromagnetic"}, "notes_on_the_results": {"notes": ["As cut, the slab has an electric field inside, from a polar cut or from charge that passes between its sides, and it wasn't relaxed. Another termination of this face needn't have one. Such a field tilts a slab's levels, and makes its energy depend on its thickness. So its figures are unreliable, and none is given as a value."], "on_the_method": {"known_error": "None applies, since it gives no value."}}, "run_times": {"this_property": ["The learned potential PET-OMat, first guess at the structure, which DFT may not use (20 atoms): 6 s on 4 vCPUs (AMD EPYC).", "The learned potential PET-OMat, screening and relaxations of candidate slabs, 6 runs: from 52 s (at most 96 atoms, 1 face) to 9.5 min (at most 200 atoms, 6 faces) on 16 vCPUs, summing to 19 min.", "r²SCAN+U single point, 28 runs (spin-polarised): from 16 s (20 atoms, 126 k-points) to 21 min (100 atoms, 60 k-points, cell with vacuum) on 16 vCPUs, summing to 1.8 h.", "r²SCAN+U relaxation in a fixed cell, 5 runs (spin-polarised, cell with vacuum): from 53 s (40 atoms, 12 k-points, 5 steps) to 7.0 min (100 atoms, 28 k-points, 9 steps) on 16 vCPUs (AMD EPYC), summing to 15 min.", "HSE06 single point with band energies (20 atoms, 36 k-points, bands at 3 k-points, spin-polarised): 91 s on 16 vCPUs (AMD EPYC).", "r²SCAN+U single point with band energies, 3 runs (spin-polarised): from 9 s (20 atoms, 36 k-points, bands at 1 k-point) to 2.5 min (60 atoms, 20 k-points, bands at 29 k-points, cell with vacuum) on 16 vCPUs (AMD EPYC), summing to 3.0 min.", "HSE06 single point, 2 runs (spin-polarised, cell with vacuum): 2.5 min (40 atoms, 9 k-points) and 12 min (60 atoms, 12 k-points) on 16 vCPUs (AMD EPYC).", "Together these used 43 vCPU-hours.", "These runs were for 6 cuts of its faces together."]}}